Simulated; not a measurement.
{"formula": "Y6FePd2", "space_group": "P2_1/c", "property": "Bader charges", "method": {"name": "r²SCAN, with Bader's analysis of the density", "program": "our DFT code", "known_error": "In our tests on over 100 crystals, our DFT code's and VASP's mean charges of an element differed by 0.01 e in the median, and by about 0.3 e at most, in perchlorates, where our DFT code's match a calculation with all the electrons."}, "notes": ["Sites are numbered by element in the order of the structure's list, and are given only where an element's atoms differ by 0.05 e or more.", "A Bader charge is not an oxidation state: in a salt it's usually smaller, and in an alloy it also counts how the atoms share the space.", "Our own script averages the atoms' charges, and gives any maximum of the density on a bond between two like atoms of a non-metal or metalloid to those atoms.", "The remaining notes are on the crystal's structure and ground state.", "r²SCAN puts the magnetic metals Cr, Fe and Co too low in energy beside many of their compounds, so one that has been made can seem unstable, most of all where that element is among its competing phases.", "r²SCAN can give a metal moments that are too large, or that the real one lacks, and can choose the wrong order."], "caution": "Some of these results are doubtful; see the notes after them.", "values": {"mean_charges_e": null}, "structure": {"cell": {"a": 6.561, "b": 7.32, "c": 11.643, "beta": 122.26}, "sites": [["Y", "4e", 0.1078, 0.1812, 0.4354], ["Y", "4e", 0.2724, 0.6736, 0.4333], ["Y", "4e", 0.3965, 0.0372, 0.2497], ["Fe", "2a", 0, 0, 0], ["Pd", "4e", 0.1834, 0.118, 0.7392]], "relaxed_in": "r²SCAN", "starting_structure": "a calculated one from the Alexandria database"}, "ground_state": {"method": "r²SCAN", "program": "our DFT code", "energy_above_hull_meV_per_atom": 125, "magnetic_order": "antiferromagnetic"}, "notes_on_the_results": {"notes": ["A run for this analysis departs from the ground state's: a moment differs by 1.29 μB. So one of the two isn't converged, or they are in different states. For that reason its figures, which follow, don't count as the crystal's values.", "Bader charges, in e, as each element's mean: Y +1.18, Fe −2.32 and Pd −2.39.", "Where an element's atoms differ, their charges by site are: Y1 +1.16, Y2 +1.17 and Y3 +1.21.", "The atoms' regions have mean volumes, in Å³, of: Y 22.0, Fe 30.5 and Pd 37.0."]}, "run_times": {"this_property": ["Our DFT code, r²SCAN single point with Bader charges (36 atoms, 96 k-points, spin-polarised): 35 min on 32 vCPUs (Intel Xeon).", "Our DFT code, r²SCAN single point with Bader charges (36 atoms, 96 k-points, spin-polarised): 36 min on 16 vCPUs (Intel Xeon).", "Together these used 28 vCPU-hours."]}}